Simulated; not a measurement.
{"formula": "RhSn2", "space_group": "I4/mcm", "property": "relaxed structure and ground state", "method": {"name": "rVV10", "program": "VASP 6.6.1", "in_general": "The crystal is relaxed with density functional theory in VASP, a plane-wave PAW code, using rVV10, a nonlocal van der Waals functional, with spin. DFT starts from a learned potential's guess (PET-MAD or PET-OMat) where that lies near the starting structure, and from the starting structure too where the guess goes far. A few collinear magnetic orders are tried wherever a moment survives, and the relaxation keeps the starting symmetry unless such an order lowers it. All this is at 0 K, for perfectly ordered crystals, without zero-point energy, spin–orbit coupling or a Hubbard U. VASP gives the energies, forces and stresses, and our own optimiser moves the atoms and the cell, with the stress corrected for the finite cutoff."}, "structure": {"cell": {"a": 6.561, "c": 5.827}, "sites": [["Rh", "4a", 0, 0, 0.25], ["Sn", "8h", 0.1623, 0.6623, 0]], "relaxed_in": "rVV10", "starting_structure": "a measured one from the Crystallography Open Database", "before_relaxation": {"space_group": "I4/mcm", "cell": {"a": 6.41, "c": 5.656}, "sites": [["Rh", "4a", 0, 0, 0.25], ["Sn", "8h", 0.1605, 0.6605, 0]]}}, "values": {"volume_Å3_per_atom": 20.9, "density_g_per_cm3": 9.01, "formation_energy_eV_per_atom": -0.33, "band_gap_eV": 0.0, "magnetic_order": "none"}, "measured": ["Measured at an unlisted temperature: a = 6.410 Å and c = 5.656 Å (Havinga et al., Journal of the Less-Common Metals 27, 169, 1972; COD 1523795). The relaxed volume is 7.9% larger. In the measured cell, the relaxed fractional coordinates put every atom within 0.02 Å of its measured place."], "notes_on_the_results": {"notes": ["Relaxed RhSn₂: space group I4/mcm, 6 atoms in the primitive cell, 20.90 Å³ per atom, 9.01 g/cm³", "Neighbours: Rh has 8 Sn at 2.86 Å and 2 Rh at 2.91 Å. Sn has 4 Rh at 2.86 Å and 11 Sn at 3.01 to 3.61 Å.", "Formation energy: −0.330 eV per atom, from fcc Rh (space group Fm-3m) and grey Sn (space group Fd-3m).", "Magnetism: no moments. No lower state came from starting with parallel spins.", "Band gap (rVV10): none, so it is a metal. The density of states at the Fermi level, averaged over about 0.1 eV, is 0.47 per eV per atom."]}, "run_times": {"this_calculation": ["VASP, rVV10 single point, 4 runs (6 atoms): from 29 s (45 k-points, spin-polarised, light settings) to 74 s (192 k-points, spin-polarised, light settings) on 16 vCPUs, summing to 3.5 min.", "The learned potential PET-OMat, finite-difference Hessian to precondition DFT's relaxation, 2 runs (6 atoms): 7 to 8 s each on 4 vCPUs (Intel Xeon).", "VASP, rVV10 relaxation, 2 runs (6 atoms, 3 steps): 1.8 min (192 k-points) and 3.4 min (360 k-points) on 16 vCPUs (AMD EPYC).", "VASP, rVV10 single point with band energies (6 atoms, 7×7×7 k-mesh, bands at 94 k-points): 1.9 min on 16 vCPUs (AMD EPYC).", "Together these used 2.8 vCPU-hours."]}}